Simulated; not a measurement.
{"formula": "RbNbOBr4", "space_group": "C2", "property": "band gap", "method": {"name": "HSE06, without phonons or spin–orbit coupling, but for the values that name the coupling", "program": "dft", "known_error": "In our tests on 25 oxides of early transition metals to which it gave 2 to 4 eV, HSE06 missed the measured gap, mostly an edge of absorption, by 0.4 eV on average, and was usually too wide."}, "notes": ["The change that spin–orbit coupling makes to the gap is from HSE06 made self-consistent with it.", "Coordinates of k are in the reciprocal axes of the conventional cell."], "structure": {"cell": {"a": 13.089, "b": 4.034, "c": 7.834, "beta": 108.17}, "sites": [["Rb", "2a", 0, 0, 0], ["Nb", "2b", 0, 0.568, 0.5], ["O", "2b", 0, 0.0032, 0.5], ["Br", "4c", 0.142, 0.4947, 0.343], ["Br", "4c", 0.148, 0.4964, 0.8026]], "relaxed_in": "r²SCAN+rVV10", "starting_structure": "a calculated one, made by putting other elements into a structure from the Materials Project or the Crystallography Open Database and relaxing it with the learned potential PET-OMat"}, "values": {"band_gap_eV": 2.87, "gap_type": "indirect, but nearly direct", "valence_top_at": "Γ", "conduction_bottom_at": "zone-boundary point k = (1, 0, 0)", "least_direct_gap_eV": 2.89, "least_direct_gap_at": "Γ", "band_gap_with_spin_orbit_eV": 2.73, "valence_top_with_spin_orbit_at": "near k = (0.08, 0, 0)", "least_direct_gap_with_spin_orbit_eV": 2.75}, "ground_state": {"method": "r²SCAN+rVV10", "program": "dft", "energy_above_hull_meV_per_atom": 2, "band_gap_eV": 2.18, "magnetic_order": "none"}, "run_times": {"this_property": ["HSE06 single point with band energies (7 atoms, 60 k-points, bands at 7 k-points): 28 s on 16 vCPUs (Intel Xeon).", "r²SCAN+SOC single point with band energies (7 atoms, 36 k-points, with a search for the band edges over many further k-points): 12 s on 16 vCPUs (Intel Xeon).", "HSE06 single point with band energies (7 atoms, 48 k-points, bands at 7 k-points): 12 s on 16 vCPUs (AMD EPYC).", "HSE06+SOC single point with band energies (7 atoms, 48 k-points, bands at 2 k-points): 61 s on 16 vCPUs (AMD EPYC).", "r²SCAN single point, 2 runs (7 atoms): 11 s (60 k-points) and 21 s (225 k-points) on 4 vCPUs (Intel Xeon).", "r²SCAN single point with band energies, 3 runs (7 atoms, 60 k-points): from 17 s (bands at 45 k-points) to 25 s (bands at 87 k-points) on 4 vCPUs (Intel Xeon), summing to 62 s.", "Together these used 36 vCPU-minutes."]}}